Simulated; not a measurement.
{"series": "Loss of OH from Sn(OH)3Z as a radical, in the gas", "what_changes": "the ligand Z, which stays", "about": "These values are gathered from the members' own records, and the series may have further members that aren't given here. A pair of members is compared in the methods that have both. The methods disagree on it if two put it in opposite orders, each by more than any stated margin, and it's otherwise too close to tell if one is within that margin. Signs are counted likewise. A percentage is null where the mean size is within the margin. Agreement between methods doesn't show that they're right.", "quantities": [{"quantity": "the reaction's enthalpy at 298 K, in kJ/mol", "methods_and_checks": ["Single points, in Gaussian bases, on PBE0-D3(BJ) structures, with shared vibrational and spin–orbit terms. CCSD(T) is in a triple-zeta basis, with MP2's correction to quadruple zeta. A member may never have been made. The check that follows covers only the members that are marked as within it. On 36 measured main-group bond enthalpies (nearly all to H, halogens or alkyls, and none of them to Ga or In), ωB97M-V is off by a mean of 10 kJ/mol (3.1%), and passes the marks that were set beforehand."], "members": [{"member": "SnMe(OH)3 (Z = Me)", "ωB97M-V": 384.4, "PBE0-D3(BJ)": 370.7, "r²SCAN-D4": 367.1, "ωB97M(2)": 392.0, "CCSD(T)": 390.9}, {"member": "SnF(OH)3 (Z = F)", "ωB97M-V": 362.7, "PBE0-D3(BJ)": 349.0, "r²SCAN-D4": 345.4, "ωB97M(2)": 371.3, "CCSD(T)": 372.6}, {"member": "SnCl(OH)3 (Z = Cl)", "ωB97M-V": 362.1, "PBE0-D3(BJ)": 347.4, "r²SCAN-D4": 344.2, "ωB97M(2)": 371.0, "CCSD(T)": 370.1}, {"member": "Sn(NMe2)(OH)3 (Z = NMe2, dimethylamido)", "note": "The DFT code warned of Sn(NMe2)(OH)2 in CCSD(T) (large singles, reference not lowest), so that method's value is less sure.", "ωB97M-V": 358.9, "PBE0-D3(BJ)": 334.7, "r²SCAN-D4": 321.7, "ωB97M(2)": 366.2, "CCSD(T)": 365.0}, {"member": "Sn(OH)4 (Z = OH, hydroxo)", "ωB97M-V": 368.4, "PBE0-D3(BJ)": 354.4, "r²SCAN-D4": 350.7, "ωB97M(2)": 377.0, "CCSD(T)": 377.7}], "agreement": {"margin": 4.0, "all methods": {"on_each_member's_sign": {"agree": 5, "disagree": 0}, "on_each_pair's_order": {"agree": 7, "disagree": 0, "too_close_to_tell": 3}}, "PBE0-D3(BJ) against ωB97M-V": {"on_each_member's_sign": {"agree": 5, "disagree": 0}, "on_each_pair's_order": {"agree": 7, "disagree": 0, "too_close_to_tell": 3}, "mean_difference": -16.1, "mean_absolute_difference_as_percent_of_the_mean_size": 4.4, "mean_absolute_difference_in_changes_between_members_as_percent_of_their_mean_size": 38.4}, "r²SCAN-D4 against ωB97M-V": {"on_each_member's_sign": {"agree": 5, "disagree": 0}, "on_each_pair's_order": {"agree": 7, "disagree": 0, "too_close_to_tell": 3}, "mean_difference": -21.5, "mean_absolute_difference_as_percent_of_the_mean_size": 5.8, "mean_absolute_difference_in_changes_between_members_as_percent_of_their_mean_size": 70.5}, "ωB97M(2) against ωB97M-V": {"on_each_member's_sign": {"agree": 5, "disagree": 0}, "on_each_pair's_order": {"agree": 7, "disagree": 0, "too_close_to_tell": 3}, "mean_difference": 8.2, "mean_absolute_difference_as_percent_of_the_mean_size": 2.2, "mean_absolute_difference_in_changes_between_members_as_percent_of_their_mean_size": 7.3}, "CCSD(T) against ωB97M-V": {"on_each_member's_sign": {"agree": 5, "disagree": 0}, "on_each_pair's_order": {"agree": 7, "disagree": 0, "too_close_to_tell": 3}, "mean_difference": 7.96, "mean_absolute_difference_as_percent_of_the_mean_size": 2.2, "mean_absolute_difference_in_changes_between_members_as_percent_of_their_mean_size": 18.2}}}, {"quantity": "the length of the bond that breaks, in Å", "methods_and_checks": ["Relaxed in PBE0-D3(BJ), in the DFT code. On 33 measured gas-phase bond lengths, PBE0-D3(BJ) is off by a mean of 0.009 Å (0.5%), and passes the marks that were set beforehand."], "members": [{"member": "SnMe(OH)3 (Z = Me)", "PBE0-D3(BJ)": 1.962}, {"member": "SnF(OH)3 (Z = F)", "PBE0-D3(BJ)": 1.937}, {"member": "SnCl(OH)3 (Z = Cl)", "PBE0-D3(BJ)": 1.942}, {"member": "Sn(NMe2)(OH)3 (Z = NMe2, dimethylamido)", "PBE0-D3(BJ)": 1.958}, {"member": "Sn(OH)4 (Z = OH, hydroxo)", "PBE0-D3(BJ)": 1.945}]}]}